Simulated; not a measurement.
{"formula": "Ca3Ag2Al7", "space_group": "R-3m", "property": "optical response and colour of a metal", "method": {"name": "r²SCAN", "program": "dft", "known_error": "In our tests on 21 metals, its reflectance near 633 nm missed the measured one by 4 percentage points in the median, but by 19 to 28 in copper, TiN and AuAl₂, and in an earlier test by 38 in VN."}, "notes": ["The spectrum is that of independent particles, without local fields or spin–orbit coupling. The free electrons' damping isn't calculated, but taken as 0.1 eV. The transitions between bands are smeared by 0.1 eV, and their lifetimes, which would smooth peaks and dips, are left out.", "A reflectance is a flat surface's at normal incidence, and the colour is that of its mirror reflection in daylight. They and ε are means over polarisations. The film is free-standing and has that mean ε, and the sunlight is AM1.5G. The sphere is far smaller than the wavelength, and a value for a range is a mean over photon energy. The dip is the lowest clear local minimum from 390 to 750 nm, and its place is only rough.", "The lowest plasmon is taken as the first energy at which ε₁ rises through zero with an ε₂ under 2, or under 5 if that zero is sharp. The strongest peak of energy loss can lie far higher. Over 8 eV ε₁ often grazes zero, so the plasmon can be many eV wide, and another zero could have counted. Its energy hasn't been tested against measurement."], "values": {"unscreened_plasma_energy_of_free_electrons_eV": 4.75, "least_unscreened_plasma_energy_over_polarisations_eV": 3.52, "polarisation_of_plasmon_and_onset": "across c", "lowest_plasmon_eV": 12.82, "interband_onset_eV": null, "reflectance_percent": {"450 nm": 59, "550 nm": 59, "633 nm": 61, "650 nm": 61}, "permittivity_at_633_nm": {"ε1": -6.1, "ε2": 22}, "dip_in_reflectance": {"wavelength_nm": 410, "reflectance_percent": 56}, "interband_ε2": {"0.5 eV": 80, "0.75 eV": 44, "1 eV": 32, "1.25 eV": 24, "1.5 eV": 22, "2 eV": 21, "3 eV": 13, "5 eV": 4.3}, "plasmonic_quality_−ε1/ε2_at_633_nm": 0.28, "colour_CIELAB": {"L*": 82, "a*": 0, "b*": 1, "C*": 1}, "sunlight_absorbed_by_an_opaque_piece_percent": 35, "daylight_through_a_10_nm_film_percent": 22, "width_of_hyperbolic_range_eV": 0.0, "absorption_of_a_small_sphere_in_water_um2_per_um3": {"400 to 700 nm": 15, "700 to 1350 nm": 5.3}, "mean_interband_ε2_from_800_to_2500_nm": 37}, "structure": {"cell": {"a": 5.602, "c": 26.72}, "sites": [["Ca", "3a", 0, 0, 0], ["Ca", "6c", 0, 0, 0.1435], ["Ag", "6c", 0, 0, 0.3355], ["Al", "3b", 0, 0, 0.5], ["Al", "18h", 0.1694, 0.8306, 0.4152]], "relaxed_in": "r²SCAN", "starting_structure": "a measured one from the Crystallography Open Database"}, "ground_state": {"method": "r²SCAN", "program": "dft", "energy_above_hull_meV_per_atom": 0, "magnetic_order": "none"}, "notes_on_the_results": {"notes": ["The free electrons' plasma energy is 4.75 eV (5.3 across c and 3.5 along c). The plasmon is given for light polarised across c, where the crystal conducts best. With the transitions between bands, the lowest plasmon lies at 12.82 eV, where that polarisation's ε₁ rises through zero and ε₂, with the free electrons' part, is 0.41.", "For light polarised across c, the ε₂ of the transitions between bands is already over 1 at 0.3 eV, the lowest energy that is looked at, so no onset is given. A clear window, in which it stays under 1 just above the plasmon, is looked for only where the plasmon lies under 5 eV.", "At 633 nm, depending on the polarisation, it reflects 59% across c and 64% along c, a contrast of 5 points.", "The absorption of a small sphere of it in water has no strong, clear peak between 0.5 and 5 eV, but rises to 108 μm² per μm³ by 5 eV. The sphere's plasmon needs ε₁ near −3.5 and a small ε₂."]}, "run_times": {"this_property": ["r²SCAN single point with independent-particle optics (12 atoms, 256 k-points, 85 empty bands): 29 min on 4 vCPUs (Intel Xeon)."]}}